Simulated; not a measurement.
{"material": "amorphous Hf₅₂Si₃₂Sr₁₆ oxide", "family": "amorphous high-κ oxides", "design": {"base": "Hf", "second": "Si", "second_percent": 32, "third": "Sr", "third_percent": 16, "fourth": null, "fourth_percent": 0, "nitrogen": 0}, "nominal_atomic_percent": {"Hf": 18.31, "O": 64.79, "Si": 11.27, "Sr": 5.63}, "method": "One cell of this glass, which learned potentials quenched from the melt and DFT then relaxed. One cell's values scatter about the glass's. Springs kept the hot anions from pairing. So fast a quench leaves more disorder than a real glass has, and the composition may really crystallise or unmix. VASP then calculated the cells in r²SCAN+rVV10 at one k-point, without spin. A cell counts as relaxed if no force is over 0.15 eV/Å. A learned potential proposes how the ions follow a strain or a field, and directions in which it slides are pinned. That can leave one cell's modulus a fifth too high. The moduli are Voigt's averages, an upper bound. Neighbours are counted within 1.32 times the cation's usual distance to its three nearest anions, and their means are over the cations. The mean bond length averages each kind of bond's median. The formation energy is from the elements' crystals and molecules, whose runs had their own cutoff and k-meshes, with no correction. The electrons' responses are plain r²SCAN's. The spectrum is of independent electrons on a finer mesh, with the empty bands raised by HSE06's shift. Tauc's line is fitted where α is 30,000 to 200,000 per cm, and no gap is given where it ends well below the cells' lowest transitions. The index is at 633 nm, from ε∞ in a finite field, with that spectrum's dispersion.", "check_against_measurements": {"summary": "Against measurements on dense films and bulk glasses of oxides and oxynitrides, this method's mean error, and its root-mean-square error in a change, were: density 1% low and 5% (45 cases); Young's modulus 18% low and 21% (29 cases); index 1% high and 3% (34 cases); dielectric constant κ 3% low and 37% (76 cases); Tauc gap 13% low and 23% (31 cases, and 1 with no value). Over amorphous materials of all sorts, they were 1% high and 2% for 50 bond lengths, and 1% high and 13% for 53 coordination numbers. No formation energy or thermal conductivity was compared.", "properties": {"density": {"bar": "met", "least_change_taken_as_resolved": "12%"}, "Young's modulus": {"bar": "missed, with an error in a change of 21% (23% among films), against a bar of 11% and 64% for predicting no change", "least_change_taken_as_resolved": "26%"}, "refractive index": {"bar": "missed, with an error in a change of 4.1% among films, against a bar of 3.5% and 19% for predicting no change", "least_change_taken_as_resolved": "7%"}, "dielectric constant κ": {"bar": "missed, with an error in a change of 37% (45% among films), against a bar of 15% and 90% for predicting no change", "least_change_taken_as_resolved": "57%"}, "Tauc gap": {"bar": "missed, with an error in a change of 23%, against a bar of 9% and 39% for predicting no change", "least_change_taken_as_resolved": "26%"}, "mean bond length": {"bar": "missed, with an error in a change of 2.7% among films, against a bar of 2% and 22% for predicting no change", "least_change_taken_as_resolved": "4%"}, "mean coordination number": {"bar": "missed, with an error in a change of 13% (15% among films), against a bar of 10% and 69% for predicting no change", "least_change_taken_as_resolved": "17%"}}}, "atoms_in_the_cell": {"Hf": 18, "O": 63, "Si": 11, "Sr": 5}, "density_g_per_cm3": 6.291, "youngs_modulus_gpa": 100.119, "mean_coordination": 5.471, "mean_bond_length_angstrom": 2.079, "formation_energy_ev_per_atom": -3.44, "bulk_modulus_gpa": 79.612, "shear_modulus_gpa": 38.794, "failures": [], "structure_from_the_learned_potential": {"cubic_cell_side_angstrom": 10.971, "positions_angstrom": {"Hf": [[9.384, 5.953, 3.479], [9.088, 9.569, 4.678], [1.966, 10.825, 8.652], [1.4, 3.903, 9.168], [5.518, 3.39, 7.973], [9.328, 2.931, 0.122], [5.13, 0.154, 6.336], [8.892, 6.111, 9.321], [3.394, 1.881, 10.829], [0.641, 8.321, 1.7], [3.844, 9.715, 0.853], [6.404, 1.642, 0.277], [6.166, 4.43, 2.095], [4.701, 1.645, 3.131], [10.085, 9.611, 7.834], [9.433, 10.522, 10.875], [0.961, 7.215, 8.912], [6.549, 9.539, 9.651]], "O": [[3.394, 10.672, 7.237], [6.215, 8.347, 8.08], [5.684, 9.276, 5.694], [2.609, 5.983, 9.432], [8.2, 1.292, 10.451], [1.241, 9.019, 7.986], [4.847, 2.799, 1.294], [0.679, 10.2, 2.875], [9.519, 7.74, 4.251], [7.556, 9.533, 3.373], [4.294, 5.294, 3.076], [4.972, 8.194, 10.506], [6.53, 0.118, 8.159], [2.306, 3.554, 10.936], [8.49, 9.739, 9.225], [0.021, 6.587, 2.334], [5.349, 9.287, 2.142], [10.116, 0.959, 1.285], [6.045, 4.657, 6.521], [4.214, 0.34, 4.585], [0.715, 1.962, 3.092], [8.339, 5.019, 5.109], [2.382, 1.917, 9.001], [10.683, 2.427, 9.537], [0.0, 5.39, 9.436], [1.257, 6.38, 7.01], [0.726, 0.79, 7.299], [4.774, 2.102, 6.794], [7.356, 2.654, 8.001], [5.346, 5.8, 0.703], [10.334, 4.119, 3.778], [8.221, 9.166, 6.514], [10.635, 9.755, 5.919], [3.414, 4.176, 8.01], [5.123, 2.468, 9.824], [7.546, 3.098, 1.263], [10.735, 3.715, 1.262], [5.33, 10.913, 10.657], [9.591, 0.492, 3.854], [1.194, 7.75, 10.828], [9.273, 1.027, 7.605], [6.067, 3.105, 3.601], [6.775, 7.035, 5.742], [3.38, 2.883, 4.043], [10.002, 7.727, 8.592], [7.48, 9.859, 0.646], [7.659, 5.66, 2.542], [7.206, 0.94, 5.914], [5.234, 5.77, 9.108], [6.432, 0.701, 2.194], [3.572, 0.643, 1.684], [3.799, 6.65, 7.035], [7.31, 7.111, 10.22], [1.829, 4.408, 2.769], [8.514, 4.411, 10.17], [2.659, 5.021, 5.238], [8.137, 5.791, 7.615], [9.964, 9.053, 1.009], [0.359, 3.264, 7.363], [10.899, 10.603, 9.485], [2.685, 10.773, 10.497], [2.664, 7.648, 4.921], [2.759, 8.417, 1.874]], "Si": [[7.615, 1.165, 7.473], [3.792, 5.735, 8.351], [2.489, 6.493, 6.002], [6.772, 10.052, 2.105], [0.425, 3.545, 2.713], [10.679, 1.891, 7.963], [5.747, 6.722, 10.419], [3.122, 4.442, 3.788], [6.741, 8.441, 6.584], [7.341, 5.561, 6.232], [10.783, 0.608, 2.75]], "Sr": [[2.457, 2.51, 6.277], [4.952, 7.672, 3.917], [8.269, 2.595, 4.4], [1.916, 9.863, 5.178], [2.732, 5.888, 0.947]]}}, "structure_relaxed_by_dft": {"cubic_cell_side_angstrom": 10.946, "positions_angstrom": {"Hf": [[9.365, 5.936, 3.477], [9.069, 9.555, 4.671], [1.951, 10.817, 8.631], [1.402, 3.916, 9.142], [5.498, 3.39, 7.96], [9.297, 2.923, 0.115], [5.11, 0.152, 6.326], [8.88, 6.108, 9.311], [3.383, 1.88, 10.808], [0.636, 8.289, 1.719], [3.813, 9.68, 0.846], [6.395, 1.627, 0.272], [6.153, 4.409, 2.095], [4.69, 1.628, 3.121], [10.056, 9.6, 7.804], [9.413, 10.488, 10.848], [0.963, 7.222, 8.896], [6.535, 9.504, 9.633]], "O": [[3.384, 10.641, 7.227], [6.186, 8.312, 8.066], [5.657, 9.25, 5.683], [2.614, 5.995, 9.418], [8.188, 1.282, 10.411], [1.237, 9.006, 7.958], [4.839, 2.786, 1.29], [0.67, 10.171, 2.866], [9.528, 7.734, 4.228], [7.53, 9.492, 3.373], [4.3, 5.273, 3.079], [4.936, 8.162, 10.487], [6.508, 0.109, 8.143], [2.301, 3.561, 10.909], [8.468, 9.715, 9.198], [0.029, 6.532, 2.31], [5.323, 9.269, 2.125], [10.096, 0.954, 1.274], [6.026, 4.645, 6.499], [4.199, 0.324, 4.57], [0.733, 1.958, 3.08], [8.335, 5.012, 5.1], [2.372, 1.922, 8.977], [10.652, 2.43, 9.512], [0.001, 5.401, 9.435], [1.258, 6.342, 7.018], [0.719, 0.8, 7.267], [4.752, 2.095, 6.783], [7.338, 2.651, 7.966], [5.342, 5.774, 0.702], [10.315, 4.105, 3.77], [8.2, 9.135, 6.499], [10.621, 9.743, 5.894], [3.401, 4.174, 7.995], [5.119, 2.467, 9.801], [7.53, 3.085, 1.253], [10.715, 3.702, 1.246], [5.318, 10.875, 10.64], [9.564, 0.504, 3.843], [1.222, 7.772, 10.813], [9.249, 1.01, 7.585], [6.061, 3.084, 3.597], [6.758, 7.017, 5.716], [3.38, 2.864, 4.036], [9.978, 7.722, 8.584], [7.467, 9.841, 0.647], [7.646, 5.644, 2.53], [7.183, 0.918, 5.89], [5.235, 5.749, 9.087], [6.421, 0.698, 2.198], [3.553, 0.644, 1.677], [3.798, 6.647, 7.012], [7.296, 7.124, 10.207], [1.836, 4.402, 2.764], [8.473, 4.405, 10.138], [2.654, 4.994, 5.24], [8.119, 5.789, 7.604], [9.933, 9.007, 1.004], [0.348, 3.281, 7.344], [10.878, 10.597, 9.459], [2.682, 10.75, 10.464], [2.637, 7.615, 4.895], [2.754, 8.392, 1.914]], "Si": [[7.59, 1.153, 7.452], [3.787, 5.736, 8.332], [2.479, 6.469, 5.993], [6.753, 10.023, 2.104], [0.433, 3.541, 2.699], [10.645, 1.9, 7.937], [5.735, 6.704, 10.397], [3.122, 4.425, 3.789], [6.716, 8.413, 6.568], [7.325, 5.549, 6.219], [10.762, 0.615, 2.743]], "Sr": [[2.442, 2.503, 6.254], [4.934, 7.658, 3.892], [8.257, 2.596, 4.407], [1.933, 9.843, 5.16], [2.728, 5.883, 0.956]]}}, "run_times": ["melt and quench on the learned potential PET-MAD-S 1.6 (with VASP's single points, to correct its pressure), 6 runs (97 to 99 atoms): 8,129 to 9,048 s each on 4 vCPUs (AMD EPYC).", "r²SCAN+rVV10 relaxation in VASP, 6 runs (97 to 99 atoms): 225 to 563 s each on 16 vCPUs (AMD EPYC, Intel Xeon).", "r²SCAN response to a field in VASP, 4 runs (97 to 99 atoms): 673 to 2,164 s each on 16 vCPUs (AMD EPYC, Intel Xeon).", "r²SCAN+rVV10 force constants in VASP, 4 runs (97 to 99 atoms): 729 to 1,320 s each on 16 vCPUs (AMD EPYC).", "r²SCAN+rVV10 elastic constants in VASP, 6 runs (97 to 99 atoms): 710 to 2,365 s each on 16 vCPUs (AMD EPYC, Intel Xeon).", "HSE06 levels in VASP, 4 runs (97 to 99 atoms): 121 to 251 s each on 16 vCPUs (AMD EPYC, Intel Xeon).", "r²SCAN optical spectrum in VASP, 4 runs (97 to 99 atoms): 687 to 1,044 s each on 16 vCPUs (AMD EPYC)."]}